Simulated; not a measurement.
{"formula": "BaLuCuSe2S", "space_group": "Cmcm", "property": "refractive index and optical absorption", "method": {"name": "r²SCAN by independent particles, moved to HSE06's gap, without excitons, local fields, phonons or spin–orbit coupling", "program": "dft", "known_error": "In our tests on 54 crystals with direct gaps over 1.2 eV, it missed the refractive index measured below the gap by 3% on average, while Abbe numbers were about a quarter too high, and absorption near the edge was often only half the measured."}, "notes": ["The onsets share the error of HSE06's gap. In our tests on 80 compounds of Cu or Ag, HSE06 missed the measured gap by 0.35 eV on average, and was usually too narrow.", "Coordinates of k are in the reciprocal axes of the conventional cell.", "The remaining notes are on the crystal's structure and ground state.", "r²SCAN puts Cu's and Ag's filled d levels too high, so such a compound's gap is typically 0.6 to 1.1 eV too narrow, and can close."], "structure": {"cell": {"a": 4.065, "b": 13.865, "c": 10.22}, "sites": [["Ba", "4c", 0, 0.2634, 0.25], ["Lu", "4a", 0, 0, 0], ["Cu", "4c", 0, 0.5293, 0.25], ["Se", "8f", 0, 0.3656, 0.5572], ["S", "4c", 0, 0.9398, 0.25]], "relaxed_in": "r²SCAN", "starting_structure": "a calculated one from the Open Quantum Materials Database"}, "values": {"refractive_index_at_long_wavelengths": 2.52, "electronic_permittivity": 6.34, "refractive_index_at_589_nm": 2.69, "refractive_index_at_589_nm_by_polarisation": {"along a": 2.72, "along b": 2.65, "along c": 2.69}, "birefringence_at_long_wavelengths": 0.059, "birefringence_at_589_nm": 0.067, "abbe_number": null, "onset_of_direct_absorption_at_1_per_μm_eV": 2.59, "onset_above_band_gap_eV": 0.77, "onset_of_direct_absorption_at_10_per_μm_eV": 3.75, "direct_absorption_at_589_nm_per_μm": 0, "efficiency_of_an_ideal_solar_cell_0.5_μm_thick_by_direct_absorption_percent": 7.4}, "ground_state": {"method": "r²SCAN", "program": "dft", "energy_above_hull_meV_per_atom": 0, "magnetic_order": "none"}, "notes_on_the_results": {"notes": ["Every transition is moved up by 0.71 eV, which makes the least direct gap 2.18 eV, as in HSE06. The band gap in HSE06 is 1.82 eV, and without phonons nothing is absorbed between the two.", "The transition across r²SCAN's least direct gap, at the zone-boundary point k = (0, 1, 0), is forbidden or nearly so: its Kane energy 2|p|²/m is under 0.01 eV. The first transition at that point whose mean Kane energy is 1 eV or more lies 1.61 eV higher.", "Direct absorption that is under 1 per μm, but can still matter in a thick piece, begins at the least direct gap of 2.18 eV.", "Some polarisation reaches 1 per μm at 2.55 eV, and at 3.09 eV all of them do, a spread of 0.53 eV. By axis, it is first reached at 2.67 eV along a, 2.55 eV along b and 3.09 eV along c.", "Up to 9 eV, the mean ε₂, smoothed by 0.1 eV, has peaks of 11 at 4.4 eV and 8.2 at 7.6 eV.", "The mean index rises by 0.1757 from 656 to 486 nm, for an Abbe number of 9.6, which doesn't count, since the crystal absorbs at or near those wavelengths.", "Sunlight (AM1.5G) offers 19.0 mA/cm² above the band gap of 1.82 eV, of which a film 500 nm thick on a mirror, with no reflection at its front, absorbs 5.4 by direct transitions. With only the radiative loss of a perfect absorber with that gap, a film's efficiency would be 7.4%. With so indirect a gap a real film also absorbs with a phonon's help, as silicon does, and could be far more efficient."]}, "run_times": {"this_property": ["HSE06 single point with band energies (12 atoms, 81 k-points, bands at 4 k-points): 54 s on 16 vCPUs (Intel Xeon).", "r²SCAN single point with independent-particle optics (12 atoms, 81 k-points, 166 bands, k·p interpolation between the k-points): 2.4 min on 4 vCPUs (Intel Xeon).", "r²SCAN single point with independent-particle optics (12 atoms, 81 k-points, 1 k-point for the optics, 39 empty bands): 44 s on 4 vCPUs (Intel Xeon).", "Together these used 27 vCPU-minutes."]}}